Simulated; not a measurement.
{"formula": "Ag2NiCrF7", "space_group": "Imma", "property": "lattice thermal conductivity", "of": {"temperature_K": 600}, "method": {"name": "the phonons' Boltzmann equation with three-phonon, four-phonon and isotope scattering but none by spins, and wave-like tunnelling between branches, on forces from r²SCAN+U", "program": "The DFT code, phono3py 4.13 and FourPhonon 1.3, with our own scripts for the force constants", "known_error": "In our tests near 300 K, some in PBEsol, crystals that were too anharmonic for this method or had imaginary modes came out at 0.3 to 4 times the measured value."}, "notes": ["The crystal is taken as perfectly ordered, and any mixing of its elements on one kind of site, as in a solid solution, would usually lower the conductivity, and greatly if their masses differ widely.", "The forces are those of the ferrimagnetic state that was calculated, at 0 K. Heat that the spins carry is left out, and so is their scattering of phonons. That scattering would lower the lattice's part, above all where the spins are disordered. In our test at 300 K, MnF₂, MnO and MnTe, and NiO and Fe₂O₃ with a U, came out at 0.7 to 1.4 times their measured conductivities, but Cr₂O₃ at 3.4 times.", "An element's sites are numbered in the order in which the structure lists them.", "Wavevectors q are in the reciprocal axes of the conventional cell.", "The remaining notes are on the crystal's structure and ground state.", "In our tests on five chlorides and bromides, the gap in r²SCAN with a U was up to 1.5 eV too narrow. We have tested no fluoride, whose gap may be several eV too narrow.", "r²SCAN+U can choose the wrong magnetic order, or give one to a crystal that really has none."], "caution": "Some of these results are doubtful; see the notes after them.", "values": {"conductivity_W_per_m_K": null}, "structure": {"cell": {"a": 7.351, "b": 10.281, "c": 7.584}, "sites": [["Ag", "4a", 0, 0, 0], ["Ag", "4c", 0.25, 0.25, 0.25], ["Ni", "4b", 0, 0, 0.5], ["Cr", "4d", 0.25, 0.25, 0.75], ["F", "4e", 0, 0.25, 0.8305], ["F", "8h", 0, 0.0961, 0.274], ["F", "16j", 0.2011, 0.1207, 0.5778]], "relaxed_in": "r²SCAN+U (U = 2.4 eV on Ni and 1 eV on Cr)", "starting_structure": "a calculated one from the Materials Project"}, "ground_state": {"method": "r²SCAN+U", "program": "dft", "energy_above_hull_meV_per_atom": 9, "magnetic_order": "ferrimagnetic", "kind_of_order_is_decided_in_this_method": false}, "notes_on_the_results": {"notes": ["The conductivity isn't settled, since in displacements as large as thermal motion's at 600 K the cubic forces are 30.5% of the harmonic ones, and we trust force constants of the lattice at rest only up to 30%. The fitted force constants give no imaginary phonon.", "Its phonons' widths are on average 17.0% of their frequencies, counting none as over 100%, where we trust this perturbation theory only up to 8%. Without four-phonon scattering, whose calculated rates are unsure once they are so high, the mean width would be 10.0%. The solution itself came to 0.95 W/(m K), as a mean over directions. That and the figures below may be far off, and count as no values. In our tests, crystals that were too anharmonic mostly came out at 0.4 to 0.9 times their measured conductivities, but CuI at 4 times. The force constants were fitted to the forces in 64 randomly displaced supercells, with Born charges found by perturbation theory with PBEsol+U, on the crystal as relaxed in that, with a U of 2.8 eV on Cr and 6.2 eV on Ni.", "By direction, the solution came to 0.98 W/(m K) along a, 1.01 along b and 0.87 along c.", "The heat capacity is 3.05 MJ/(m³ K). In displacements as large as classical thermal motion's, the cubic forces are 31% of the harmonic ones. The strongest bonds set that figure, which says little of a loosely held atom. Over all the modes, most of which carry little heat, the phonons' widths are on average 17.0% of their frequencies, and would be 10.0% without four-phonon scattering. Four-phonon collisions make 37% of the scattering of those that carry the heat.", "Half of the heat is carried by phonons below 129 cm⁻¹, and nine tenths below 503, in a spectrum that reaches 622. Half is carried by free paths of over 0.35 nm, in modes that hold 8.0% of the heat capacity. Half is carried by phonons that are faster than 1.6 km/s, and half by those that live longer than 0.21 ps. These medians follow whichever modes still carry the heat, so more scattering can raise them.", "By frequency, in steps of 100 cm⁻¹ from zero, the shares of the heat are 45, 14, 13, 10, 7 and 10%, with 1% above 600. By branch, counted from the lowest at each wavevector, the first 6 carry 15, 12, 3, 1, 1 and 1%, and the other 60 together 66%.", "These are the 8 modes with the largest shares of the heat on this mesh of 250 wavevectors, each with its number of equivalent wavevectors, its frequency, speed and lifetime, and their joint share: branch 1 at q = (0, 1/5, 0), ×2, 16 cm⁻¹, 2.3 km/s, 8.9 ps, 2.8%; branch 2 at q = (1/5, 1/5, 0), ×4, 25 cm⁻¹, 2.0 km/s, 4.7 ps, 2.6%; branch 1 at q = (0, 0, 1/5), ×2, 19 cm⁻¹, 2.1 km/s, 6.4 ps, 2.5%; branch 2 at q = (0, 1/5, 1/5), ×4, 25 cm⁻¹, 2.1 km/s, 3.1 ps, 1.9%; branch 1 at q = (0, 1/5, 1/5), ×4, 21 cm⁻¹, 1.8 km/s, 4.3 ps, 1.9%; branch 2 at q = (0, 1/5, 0), ×2, 17 cm⁻¹, 2.5 km/s, 5.3 ps, 1.8%; branch 2 at q = (0, 0, 1/5), ×2, 21 cm⁻¹, 2.1 km/s, 4.3 ps, 1.8%; branch 1 at q = (1/5, 1/5, 0), ×4, 24 cm⁻¹, 1.8 km/s, 3.9 ps, 1.7%. The modes nearest Γ also stand for the longer waves that the mesh misses, so their shares, and those of the lowest frequencies, depend on the mesh. The four-phonon rates are sampled at random, so the lifetime and share of a mode that is scattered mostly that way can be far off.", "It would be 24% higher without four-phonon scattering, the same with one isotope of each element, and the same by relaxation times, which treat every collision as resisting the flow. Tunnelling between modes gives 72% of it, or 0.68 W/(m K), which is left out of the shares of the heat above. Our own correction for the longest sound waves, which phono3py's mesh samples poorly, gives 2% of the conductivity. In grains of 100 nm, whose walls scatter every phonon, it is 0.94 W/(m K), or 99% as much. That includes 0.68 W/(m K) of tunnelling, which was calculated again with the walls' scattering added to the modes' widths. Of the heat in those grains, tunnelling aside, half is carried below 137 cm⁻¹ and nine tenths below 504, and the lowest three branches carry 28%. With tunnelling, the conductivity within such a grain is 0.97 W/(m K) along a, 1.00 along b and 0.86 along c. Tunnelling isn't calculated again for the mean values without four-phonon scattering and with one isotope of each element, but is held at 0.68 W/(m K).", "By the fitted force constants, the lowest optical mode at Γ is 42 cm⁻¹, moving the atoms mostly along c, with 97% of its kinetic energy on Ag (97% on Ag2); and the lowest mode of the waves that double the cell, at q = (1/2, 0, 1/2), is 29 cm⁻¹, with 56% of its kinetic energy on Ag (30% on Ag2 and 26% on Ag1) and 43% on F (28% on F3 and 15% on F2). Under 40 cm⁻¹ the fit can be off by tens of cm⁻¹, and can hide a weak instability. A mode can be low because its atoms are heavy, so these shares needn't show which atom is held most loosely.", "At 600 K its phonons are strongly damped. Heat then also shifts their frequencies, which is left out, and can change the value by a third or more.", "A separate calculation of its harmonic spectrum, by frozen waves, found no imaginary mode at its own wavevectors.", "The remaining notes are on the crystal's structure and ground state.", "The magnetic order is undecided, since the lowest states are too close to rank with confidence.", "The gap depends on the order: in r²SCAN+U and on the same k-points, another state, with opposed spins and no net moment, has a gap that is 0.21 eV wider."]}, "run_times": {"this_property": ["Drawing of randomly displaced supercells: 2 s on 4 vCPUs (AMD EPYC).", "r²SCAN+U single point, 68 runs (spin-polarised): from 29 s (66 atoms, 12 k-points) to 3.1 min (110 atoms, 16 k-points) on 16 vCPUs (AMD EPYC), summing to 91 min.", "PBEsol+U single point, 2 runs (22 atoms, spin-polarised): 16 s (3×3×3 k-mesh) and 25 s (5×5×5 k-mesh) on 4 vCPUs (AMD EPYC).", "PBEsol+U relaxation (22 atoms, 3×3×3 k-mesh, spin-polarised, 5 steps): 10 s on 16 vCPUs (AMD EPYC).", "PBEsol+U single point with band energies, 2 runs (22 atoms, 5×5×5 k-mesh, spin-polarised): 10 s (bands at 4 k-points) and 20 s (bands at 54 k-points) on 16 vCPUs (AMD EPYC).", "PBEsol+U DFPT permittivity and Born charges with their ground state (22 atoms, 72 k-points, further k-points of its own for the field's response, spin-polarised): 85 s on 16 vCPUs (AMD EPYC).", "phono3py and FourPhonon, phonon Boltzmann transport with three-phonon scattering and randomly sampled four-phonon processes, after a fit of force constants to given forces (22 atoms, 250 three-phonon q-points): 5.3 min on 16 vCPUs (AMD EPYC).", "Together these used 26 vCPU-hours."]}}